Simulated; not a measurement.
{"formula": "CaNi2Cu10", "space_group": "Fmmm", "property": "plasma frequency and Fermi velocity", "method": {"name": "r²SCAN", "program": "The DFT code and BoltzTraP2 26.3.1", "known_error": "In our tests on 28 metals, its plasma frequencies missed the measured ones by 13% in the median and were mostly too high, most of all in the magnets Fe and FeSn, at 1.7 and 2.6 times the measured."}, "notes": ["BoltzTraP2 interpolated the bands from 1491 irreducible k-points. The sums over the Fermi surface are at 300 K, without spin–orbit coupling. The plasma frequency is Drude's, unscreened. All electrons are taken to have one mean free path λ, which isn't calculated. Correlations that make electrons heavier are left out."], "structure": {"cell": {"a": 4.753, "b": 11.766, "c": 11.836}, "sites": [["Ca", "4a", 0, 0, 0], ["Ni", "8d", 0.25, 0, 0.25], ["Cu", "8e", 0.25, 0.25, 0], ["Cu", "16m", 0, 0.1126, 0.3857], ["Cu", "16m", 0, 0.1754, 0.1789]], "relaxed_in": "r²SCAN", "starting_structure": "a calculated one from the Alexandria database"}, "values": {"plasma_frequency_eV": 4.75, "rms_fermi_velocity_1e5_m_per_s": 5.29, "resistivity_times_mean_free_path_1e-16_ohm_m2": 12.1, "lowest_plasma_frequency_eV": 4.65, "highest_plasma_frequency_eV": 4.8, "resistivity_times_mean_free_path_along_best_axis_1e-16_ohm_m2": 11.2, "resistivity_times_mean_free_path_along_worst_axis_1e-16_ohm_m2": 13.2}, "ground_state": {"method": "r²SCAN", "program": "dft", "energy_above_hull_meV_per_atom": 26, "magnetic_order": "none"}, "notes_on_the_results": {"notes": ["The plasma frequency is 4.80 eV along b, 4.78 along a and 4.65 along c, with a root mean square of 4.75. On their own k-mesh, these sums have 0.39 states per eV and atom at the Fermi level.", "The resistivity times λ is 11.2 × 10⁻¹⁶ Ω m² along a, 12.1 along b and 13.2 along c, with a harmonic mean of 12.1."]}, "run_times": {"this_property": ["r²SCAN single point with band energies, 9 runs (13 atoms, 256 k-points): from 13 s (bands at 99 k-points) to 37 s (bands at 320 k-points) on 16 vCPUs, summing to 4.1 min.", "BoltzTraP2, band interpolation and Boltzmann transport, 4 runs (13 atoms, 7 bands): from 6 s (99 irreducible k-points) to 17 s (1,491 irreducible k-points) on 4 vCPUs (AMD EPYC), summing to 38 s.", "Together these used 68 vCPU-minutes."]}}